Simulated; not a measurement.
{"material": "amorphous SiO₂/largely crystalline HfO₂ with an oxide layer of 75% Pb and 25% Ta", "family": "dipole layers between amorphous silica and largely crystalline hafnia", "design": {"dopant": "Pb", "codopant": "Ta", "share": 25}, "added_cations_1e14_per_cm2": {"Pb": 5.44, "Ta": 1.81}, "method": "Learned potentials made this structure. NEP89 quenched the two films, and PET-MAD relaxed them, and then, with every mass set to 25 u, melted the middle of the stack at 5000 K, held it at 3200 K for 4.5 ps, cooled it to 1400 K in 9 ps and then to 100 K, and relaxed it. r²SCAN at 500 eV (PAW, Γ point, dipole correction) then relaxed it for up to 12 steps, towards 0.12 eV/Å. Atoms tagged 0 stayed where the potentials put them, and those tagged 2 moved as one body. The undoped stacks' and crystalline oxides' values were calculated beforehand in the DFT code, with the same PAW files. A threshold shift is the vacuum step of a blank, which is the same stack with a layer of HfO₂, less this stack's.", "check_against_measurements": "This method missed its check: for six elements, differences between mean shifts were 0.32 V off, where 0.25 was allowed and predicting no change gives 0.44. That supports a large change's direction, and not its size. The other quantities are unchecked. No measured shift was compared for Pb.", "limits": "There is no silicon channel, gate metal or fixed charge, and the layer was put at the interface by hand. The potentials have no explicit long-range electrostatics. PET-MAD's energies favour large dipoles more than r²SCAN's do, so it probably exaggerates differences between layers. The slab's free faces can set its gap. The melt's height is fixed by an assumed volume for each oxide, which the added thickness mostly repeats.", "note": "This is one small glass. Its step scatters from glass to glass by 0.6 to 1.2 V, depending on the layer, so only the mean of many is a prediction. A state's shares are as the DFT code divides it among the atoms, and another division would give other shares.", "zero_of_the_shifts": "The blank only adds HfO₂ to HfO₂, which should shift nothing, yet its vacuum step lies 0.26 ± 0.05 V from that of the stack with no layer, for an unknown cause. So the zero of these shifts is unsure by about that much, and those from the blank were mostly more negative than the measured ones.", "threshold_shift_of_all_cells_V": {"mean": -0.718, "standard_error": 0.073, "cells": 128, "mean_from_the_stack_with_no_layer": -0.453}, "r2SCAN": {"vacuum_step_hafnia_less_silica_eV": -0.613, "slab_gap_eV": 3.312, "highest_filled_state_shares": {"O": 0.76, "Si": 0.01, "Hf": 0.02, "Pb": 0.21, "Ta": 0.0}, "lowest_empty_state_shares": {"O": 0.35, "Si": 0.01, "Hf": 0.04, "Pb": 0.55, "Ta": 0.05}, "threshold_shift_V": -1.772, "largest_force_left_eV_per_angstrom": 0.303, "dopants": {"Pb": {"effective_coordination_number": 3.55, "oxygen_bond_angstrom": 2.35, "share_of_its_oxygens_on_Si": 0.41, "share_of_its_oxygens_on_Hf": 0.59}, "Ta": {"effective_coordination_number": 5.2, "oxygen_bond_angstrom": 1.971, "share_of_its_oxygens_on_Si": 0.18, "share_of_its_oxygens_on_Hf": 0.64}}, "Si_O_Si_bridges": 44, "oxygens_on_one_Si": 8, "O_O_bonds": 0}, "structure_from_the_learned_potentials": {"cell_angstrom": [10.5, 10.5, 30.0], "elements": "O Si Si Si O O O Si O O O Si Si O Si O Si Si Si O Si O O Si O O O Si Si O O O O O Si O O Si O O Si O O O O Si O O Si O O O O Si O Si O O O Si Si O O Si O O O O O O O O Hf O O Hf O O O O Hf O O Hf Hf O Hf O O O Hf O Hf O O O O O Hf O Hf O O O Hf O O Hf O O Hf Hf O O Hf O O O O Hf Hf O O O O Hf O Hf O O Hf O O O Hf O O O Hf O Hf O O Hf Pb O Pb O Pb O Pb O O O Pb O Ta O O O Ta O Pb", "tags": "1110001111100100011011100101100111000101100000110010101100000111001000012121221112122112221111122121211122121111212222112211112222121122222211211111111111111111111", "positions_angstrom": [[3.518, 1.802, 11.601], [4.276, 3.234, 11.531], [6.499, 7.188, 9.326], [1.159, 3.825, 6.148], [6.919, 7.622, 6.164], [6.469, 1.469, 6.385], [10.34, 4.308, 10.179], [9.869, 4.403, 11.738], [10.087, 0.277, 12.632], [7.967, 1.35, 11.583], [3.456, 4.711, 15.639], [8.874, 3.632, 6.473], [10.361, 4.846, 8.649], [6.219, 5.052, 17.194], [3.841, 4.795, 5.952], [1.033, 4.197, 7.735], [7.846, 0.888, 7.062], [8.286, 1.543, 9.972], [4.1, 8.91, 10.076], [4.77, 3.497, 5.553], [7.163, 4.273, 10.736], [9.842, 1.101, 9.968], [2.343, 6.742, 13.462], [8.081, 8.376, 7.048], [1.217, 0.791, 8.385], [8.27, 4.658, 11.855], [1.856, 8.238, 7.566], [0.749, 6.803, 13.504], [0.473, 0.028, 9.551], [8.982, 2.022, 6.767], [10.392, 9.069, 9.017], [5.88, 3.558, 11.465], [3.789, 3.928, 12.953], [5.634, 3.454, 14.772], [2.26, 1.358, 7.282], [3.602, 4.779, 7.551], [3.718, 9.927, 8.775], [9.121, 1.58, 12.757], [2.317, 4.683, 5.359], [7.82, 3.111, 9.769], [2.832, 0.32, 11.706], [7.567, 8.204, 8.607], [1.594, 2.268, 6.133], [10.159, 4.002, 5.522], [4.715, 6.122, 5.63], [6.066, 3.047, 6.436], [3.155, 2.345, 15.196], [5.616, 8.237, 10.197], [0.318, 7.854, 8.041], [0.245, 6.421, 8.815], [1.598, 10.465, 10.718], [8.157, 9.908, 6.506], [2.198, 10.407, 13.15], [4.162, 3.597, 8.493], [10.068, 2.932, 12.427], [4.003, 3.59, 14.586], [7.372, 3.883, 5.912], [3.384, 2.216, 8.094], [7.768, 0.681, 8.648], [3.17, 9.232, 7.399], [5.41, 7.195, 6.64], [3.863, 3.916, 10.08], [6.875, 5.784, 10.11], [0.647, 9.933, 13.501], [5.585, 6.609, 8.155], [2.811, 0.039, 6.506], [3.088, 7.689, 10.322], [9.612, 7.793, 6.92], [8.996, 4.578, 7.796], [4.389, 8.449, 6.708], [5.712, 3.369, 8.008], [1.829, 3.411, 19.162], [4.217, 0.021, 24.212], [4.535, 7.199, 18.933], [5.69, 0.022, 22.827], [3.211, 0.064, 20.503], [2.925, 8.778, 24.584], [8.21, 7.02, 22.633], [4.465, 2.157, 17.66], [7.083, 8.805, 21.01], [0.54, 1.744, 19.309], [8.213, 3.521, 22.634], [9.564, 8.692, 20.549], [4.217, 3.521, 24.215], [6.801, 5.274, 23.118], [4.348, 8.802, 20.901], [0.511, 5.162, 19.281], [5.684, 7.022, 22.825], [0.118, 1.771, 24.635], [0.118, 8.772, 24.637], [8.33, 3.463, 20.489], [1.819, 5.279, 20.945], [3.298, 3.69, 20.545], [7.044, 1.628, 20.877], [0.508, 10.343, 15.055], [2.964, 0.022, 22.626], [5.365, 8.77, 24.64], [1.832, 8.793, 20.938], [9.469, 3.521, 24.215], [1.225, 4.966, 17.225], [1.551, 5.276, 23.113], [1.832, 1.679, 20.979], [7.045, 7.134, 19.012], [9.751, 3.454, 18.927], [1.554, 1.773, 23.112], [0.433, 7.024, 22.822], [4.418, 5.377, 20.879], [6.804, 1.771, 23.12], [4.386, 1.946, 20.358], [4.627, 10.405, 18.958], [5.775, 8.775, 19.478], [8.459, 6.933, 20.482], [5.689, 3.522, 22.828], [7.072, 5.326, 20.909], [1.554, 8.774, 23.11], [0.438, 0.023, 22.821], [0.116, 5.273, 24.637], [5.363, 5.273, 24.641], [0.303, 8.354, 13.206], [2.868, 3.437, 17.245], [9.467, 7.022, 24.214], [8.215, 0.015, 22.634], [9.7, 6.71, 18.748], [9.833, 0.089, 18.881], [3.946, 4.48, 18.641], [8.448, 0.034, 20.478], [2.962, 3.524, 22.63], [9.472, 0.019, 24.214], [8.176, 5.274, 24.588], [8.178, 1.774, 24.589], [0.573, 8.821, 19.173], [2.922, 5.278, 24.584], [8.547, 4.321, 15.83], [9.573, 5.198, 20.765], [6.803, 8.772, 23.118], [2.958, 7.031, 22.628], [0.437, 3.524, 22.822], [2.926, 1.774, 24.583], [4.214, 7.024, 24.213], [5.366, 1.771, 24.64], [3.182, 7.068, 20.53], [1.771, 7.011, 19.045], [8.176, 8.771, 24.591], [5.729, 5.442, 19.209], [3.973, 6.652, 12.078], [6.565, 3.457, 19.304], [9.183, 7.316, 16.631], [0.474, 8.491, 17.169], [2.474, 0.307, 16.263], [1.866, 10.472, 18.985], [2.307, 6.894, 16.643], [0.119, 5.621, 12.516], [8.571, 1.715, 14.262], [4.098, 9.865, 11.395], [0.19, 4.033, 15.288], [1.237, 1.968, 17.175], [6.872, 3.663, 16.222], [0.247, 6.392, 15.018], [7.051, 2.067, 17.199], [9.566, 1.763, 20.782], [5.808, 1.612, 18.915], [7.052, 10.465, 18.915], [9.167, 0.679, 16.191]]}, "structure_after_r2SCAN": {"cell_angstrom": [10.5, 10.5, 30.0], "elements": "O Si Si Si O O O Si O O O Si Si O Si O Si Si Si O Si O O Si O O O Si Si O O O O O Si O O Si O O Si O O O O Si O O Si O O O O Si O Si O O O Si Si O O Si O O O O O O O O Hf O O Hf O O O O Hf O O Hf Hf O Hf O O O Hf O Hf O O O O O Hf O Hf O O O Hf O O Hf O O Hf Hf O O Hf O O O O Hf Hf O O O O Hf O Hf O O Hf O O O Hf O O O Hf O Hf O O Hf Pb O Pb O Pb O Pb O O O Pb O Ta O O O Ta O Pb", "tags": "1110001111100100011011100101100111000101100000110010101100000111001000012121221112122112221111122121211122121111212222112211112222121122222211211111111111111111111", "positions_angstrom": [[3.537, 1.719, 11.48], [4.308, 3.144, 11.418], [6.508, 7.187, 9.32], [1.159, 3.825, 6.148], [6.919, 7.622, 6.164], [6.469, 1.469, 6.385], [10.339, 4.254, 10.145], [9.855, 4.387, 11.695], [9.944, 0.262, 12.721], [7.927, 1.368, 11.56], [3.925, 4.554, 15.431], [8.874, 3.632, 6.473], [10.361, 4.846, 8.649], [6.712, 4.49, 16.789], [3.841, 4.795, 5.952], [1.033, 4.197, 7.735], [7.846, 0.888, 7.062], [8.3, 1.537, 9.964], [4.099, 8.88, 10.045], [4.77, 3.497, 5.553], [7.186, 4.242, 10.651], [9.843, 1.079, 9.983], [2.437, 6.807, 13.107], [8.081, 8.376, 7.048], [1.217, 0.791, 8.385], [8.251, 4.625, 11.809], [1.856, 8.238, 7.566], [0.861, 6.763, 13.327], [0.466, 0.02, 9.541], [8.982, 2.022, 6.767], [10.392, 9.069, 9.017], [5.904, 3.441, 11.26], [3.908, 3.865, 12.816], [6.021, 3.274, 14.352], [2.26, 1.358, 7.282], [3.602, 4.779, 7.551], [3.718, 9.927, 8.775], [9.032, 1.614, 12.783], [2.317, 4.683, 5.359], [7.892, 3.104, 9.698], [2.794, 0.268, 11.694], [7.567, 8.204, 8.607], [1.594, 2.268, 6.133], [10.159, 4.002, 5.522], [4.715, 6.122, 5.63], [6.066, 3.047, 6.436], [3.573, 2.172, 14.936], [5.641, 8.25, 10.197], [0.318, 7.854, 8.041], [0.245, 6.421, 8.815], [1.568, 10.406, 10.709], [8.157, 9.908, 6.506], [2.104, 10.451, 13.132], [4.162, 3.597, 8.493], [10.039, 2.917, 12.398], [4.4, 3.438, 14.362], [7.372, 3.883, 5.912], [3.384, 2.216, 8.094], [7.768, 0.681, 8.648], [3.17, 9.232, 7.399], [5.41, 7.195, 6.64], [3.819, 3.925, 10.052], [6.899, 5.771, 10.068], [0.566, 9.931, 13.535], [5.585, 6.609, 8.155], [2.811, 0.039, 6.506], [3.144, 7.605, 10.135], [9.612, 7.793, 6.92], [8.996, 4.578, 7.796], [4.389, 8.449, 6.708], [5.712, 3.369, 8.008], [2.255, 3.09, 18.843], [4.633, -0.336, 23.797], [4.955, 6.836, 18.51], [6.105, -0.335, 22.412], [3.572, -0.317, 20.096], [3.34, 8.422, 24.169], [8.625, 6.663, 22.218], [4.933, 1.828, 17.29], [7.492, 8.448, 20.582], [0.954, 1.432, 18.892], [8.628, 3.164, 22.219], [9.961, 8.408, 20.083], [4.633, 3.164, 23.8], [7.217, 4.917, 22.704], [4.759, 8.427, 20.51], [0.942, 4.825, 18.918], [6.1, 6.666, 22.41], [0.534, 1.414, 24.22], [0.533, 8.416, 24.222], [8.759, 3.136, 20.091], [2.267, 4.96, 20.551], [3.766, 3.378, 20.174], [7.441, 1.242, 20.486], [0.487, 10.371, 15.077], [3.38, -0.335, 22.211], [5.781, 8.413, 24.225], [2.243, 8.45, 20.514], [9.885, 3.164, 23.8], [1.64, 4.635, 16.885], [1.966, 4.919, 22.698], [2.213, 1.269, 20.562], [7.481, 6.797, 18.556], [10.172, 3.138, 18.546], [1.97, 1.416, 22.697], [0.849, 6.668, 22.407], [4.884, 5.048, 20.482], [7.22, 1.414, 22.705], [4.777, 1.593, 19.98], [5.004, 10.044, 18.588], [6.15, 8.415, 19.071], [8.861, 6.602, 20.073], [6.105, 3.166, 22.413], [7.508, 4.998, 20.463], [1.969, 8.417, 22.696], [0.854, -0.334, 22.406], [0.532, 4.916, 24.223], [5.778, 4.916, 24.226], [0.307, 8.324, 13.252], [3.295, 3.144, 16.904], [9.883, 6.665, 23.8], [8.631, -0.342, 22.219], [10.131, 6.379, 18.39], [10.126, -0.162, 18.302], [4.381, 4.146, 18.286], [8.831, -0.296, 20.066], [3.378, 3.167, 22.216], [9.888, -0.338, 23.799], [8.591, 4.917, 24.173], [8.594, 1.417, 24.174], [0.968, 8.425, 18.73], [3.338, 4.921, 24.169], [9.033, 4.274, 15.535], [9.998, 4.863, 20.398], [7.218, 8.415, 22.703], [3.373, 6.674, 22.214], [0.852, 3.167, 22.407], [3.341, 1.418, 24.168], [4.63, 6.667, 23.798], [5.782, 1.414, 24.226], [3.618, 6.705, 20.121], [2.186, 6.682, 18.646], [8.591, 8.414, 24.176], [6.184, 5.079, 18.736], [4.07, 6.489, 11.813], [6.954, 3.094, 18.983], [9.447, 6.819, 16.274], [0.813, 8.149, 16.765], [2.619, -0.049, 15.976], [2.209, 10.11, 18.544], [2.648, 6.608, 16.215], [0.116, 5.663, 12.335], [8.436, 1.863, 14.254], [4.019, 9.75, 11.421], [0.598, 3.642, 15.042], [1.711, 1.729, 16.876], [7.465, 3.239, 15.664], [0.612, 6.116, 14.802], [7.608, 1.763, 16.87], [9.965, 1.398, 20.354], [6.181, 1.288, 18.559], [7.438, 10.112, 18.465], [8.897, -0.128, 16.296]]}, "run_times": ["melt and quench of 2 cells with the learned potential PET-MAD, 64 runs (163 atoms): 2,686 to 6,185 s each on 4 vCPUs (AMD EPYC).", "r²SCAN relaxation, 128 runs (163 atoms): 104 to 767 s each on 16 vCPUs (AMD EPYC, Intel Xeon).", "HSE06 single point, 4 runs (163 atoms): 394 to 766 s each on 16 vCPUs (AMD EPYC, Intel Xeon)."]}